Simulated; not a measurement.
{"formula": "LaSc2O4", "space_group": "Cmcm", "property": "relaxed structure and formation energy", "method": {"name": "r²SCAN", "program": "dft", "known_error": "On oxides and halides in our tests, it missed measured formation enthalpies by 0.07 eV per atom and volumes by 1% on average. Its competing phases and elements may have used one too. Put on one zero, their energies agreed within 0.13 meV per atom in nine of ten, but about one magnetic run in fifty ended in another state."}, "notes": ["A learned potential took the relaxation's first steps, and DFT finished it. No distortion of lower symmetry was looked for, except any that an order of spins or orbitals brings, so the crystal may be unstable against one.", "The hull is built from a list of measured and predicted phases of these elements, in the same method. Most of those were relaxed by a learned potential and then loosely by DFT, which in a few left the potential's cell as it was.", "In our tests the cohesive energies of 22 transition metals missed by 0.4 eV per atom on average, and a compound carries its elements' errors in proportion.", "The states at the Fermi level are averaged over about 0.1 eV.", "A label such as O1 counts that element's sites, in the structure's order.", "The formation energy is relative to double hcp La, hcp Sc (ferromagnetic in r²SCAN, unlike the real metal; the moments lower it by about 40 meV per atom) and O₂ molecules.", "Our list of phases has no other structure of this formula, so none was compared."], "values": {"formation_energy_eV_per_atom": -3.591, "energy_above_hull_meV_per_atom": 71, "cohesive_energy_eV_per_atom": 6.93, "band_gap_eV": 0.0, "states_at_fermi_level_per_eV_per_atom": 0.2, "unenhanced_sommerfeld_coefficient_mJ_per_K2_per_mol_of_atoms": 0.46, "density_g_per_cm3": 5.46, "volume_Å3_per_atom": 12.73, "magnetic_order": "none", "dimensions_of_bonding": 3, "is_polar": false, "nearest_neighbours_Å": {"Sc–O": 2.09, "La–O": 2.43}, "neighbours": {"La": "8 O (2 at 2.43, 4 at 2.51 and 2 at 2.91 Å) [1 more O at 3.41 Å]", "Sc": "6 O at 2.09 to 2.23 Å [ScO₆ octahedron, angles 81 to 94°]", "O1": "4 Sc at 2.23 Å and 2 La at 2.91 Å", "O2": "2 Sc at 2.09 Å (136° apart) and 2 La at 2.43 Å", "O3": "3 Sc (1 at 2.12 and 2 at 2.19 Å) and 2 La at 2.51 Å"}, "shortest_distances_of_other_pairs_Å": {"Sc–Sc": 3.1, "La–La": 3.22, "La–Sc": 3.27}, "lowest_mixture_of_other_formulas": [{"formula": "Sc2O3", "space_group": "Ia-3", "share_of_atoms": 0.476, "formation_energy_eV_per_atom": -3.857, "structure_is_from": "the Materials Project"}, {"formula": "LaScO3", "space_group": "Pnma", "share_of_atoms": 0.476, "formation_energy_eV_per_atom": -3.833, "structure_is_from": "the Materials Project"}, {"formula": "La", "share_of_atoms": 0.048}], "energy_above_that_mixture_meV_per_atom": 71}, "structure": {"cell": {"a": 3.218, "b": 10.473, "c": 10.577}, "sites": [["La", "4c", 0, 0.117, 0.25], ["Sc", "8f", 0, 0.3685, 0.0666], ["O", "4a", 0, 0, 0], ["O", "4c", 0, 0.4426, 0.25], ["O", "8f", 0, 0.2678, 0.6072]], "relaxed_in": "r²SCAN", "before_relaxation": {"source": "a calculated one from the Alexandria database", "space_group": "Cmcm", "cell": {"a": 3.234, "b": 10.526, "c": 10.644}, "sites": [["La", "4c", 0, 0.1173, 0.25], ["Sc", "8f", 0, 0.3691, 0.0663], ["O", "4a", 0, 0, 0], ["O", "4c", 0, 0.4437, 0.25], ["O", "8f", 0, 0.2683, 0.6084]]}}, "notes_on_the_results": {"notes": ["The relaxed crystal is itself among the listed phases, one from Alexandria.", "No lower state came from starting with parallel spins."]}, "run_times": {"relaxation_and_ground_state": ["The learned potential PET-MAD, first guess at the structure, which DFT may not use (14 atoms): 9 s on 4 vCPUs (Intel Xeon).", "r²SCAN single point, 4 runs (14 atoms): from 9 s (96 k-points, light settings) to 20 s (96 k-points, spin-polarised, light settings) on 4 vCPUs (AMD EPYC), summing to 58 s.", "r²SCAN single point (14 atoms, 576 k-points): 9 s on 16 vCPUs (AMD EPYC).", "r²SCAN relaxation (14 atoms, 240 k-points, 5 steps): 12 s on 16 vCPUs (AMD EPYC).", "r²SCAN single point with band energies (14 atoms, 240 k-points, bands at 240 k-points): 13 s on 16 vCPUs (AMD EPYC).", "Together these used 14 vCPU-minutes."]}}